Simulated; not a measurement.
{"formula": "LaSeCl", "space_group": "Pnma", "property": "large polarons", "method": {"name": "r²SCAN+rVV10, by Fröhlich's model and Feynman's solution of it, from the band masses, the Born charges and the vibrations at Γ, with the response to a field in r²SCAN", "program": "dft", "known_error": "In our tests on six simple semiconductors and halides, the electrons' coupling lay within 20% of the value that follows from measurements in five (listed by Devreese, arXiv:cond-mat/0004497) and was half of it in CuCl (whose measured phonon we took from memory), and holes, edges of d or f bands and compounds of Pb, Bi or Po weren't tested."}, "notes": ["Spin–orbit coupling is left out. Where an edge is made of the levels of Se, other than s levels, it can change that carrier's mass severalfold, and the other values change with the mass.", "Masses are in electron masses, at the polar phonons' energy from each band edge, and α is the Fröhlich coupling. The model leaves out short-range forces, which can trap a carrier whatever its α.", "The remaining notes are on the crystal's structure and ground state.", "The gap in r²SCAN+rVV10 is typically 20 to 30% too narrow, by our tests."], "values": {"electron_frohlich_coupling": 1.82, "electron_polaron_binding_meV": 49, "electron_polaron_mass_m_e": 0.9, "hole_frohlich_coupling": 2.19, "hole_polaron_binding_meV": 60, "hole_polaron_mass_m_e": 1.3, "mean_longitudinal_polar_phonon_meV": 26}, "structure": {"cell": {"a": 7.606, "b": 4.347, "c": 9.101}, "sites": [["La", "4c", 0.2416, 0.25, 0.1312], ["Se", "4c", 0.0411, 0.25, 0.8282], ["Cl", "4c", 0.1345, 0.25, 0.44]], "relaxed_in": "r²SCAN+rVV10", "starting_structure": "a calculated one from the Materials Project"}, "ground_state": {"method": "r²SCAN+rVV10", "program": "dft", "energy_above_hull_meV_per_atom": 0, "magnetic_order": "none"}, "notes_on_the_results": {"notes": ["ε∞ is 6.34 and ε₀ is 17.4, and 1/ε∞ − 1/ε₀, as a mean over directions, is 0.100. The longitudinal polar modes that screen most lie between 21 and 32 meV.", "Electrons, at Γ: the conductivity mass is 0.64, and α uses ⟨√m⟩² = 0.64. Summed over the polar modes, α is 1.82, and with a mean phonon of 26 meV the length √(ħ/2mω) is 15.0 Å. The polaron is bound by 49.4 meV, and its mass is 0.90.", "Holes, at Γ: the conductivity mass is 0.75, and α uses ⟨√m⟩² = 0.92. Summed over the polar modes, α is 2.19, and with a mean phonon of 26 meV the length √(ħ/2mω) is 12.5 Å. The polaron is bound by 59.7 meV, and its mass is 1.3. With the band's anisotropy, the coupling is taken to add to the polaron's mass as α = 2.84 would in a round band. By direction and band, the masses run from about 0.33 to 2.4 or more, so one mass stands for them only roughly."]}, "run_times": {"this_property": ["r²SCAN+rVV10 finite-difference Γ-point phonons with their ground state (12 atoms, 54 k-points): 60 s on 16 vCPUs (AMD EPYC).", "r²SCAN DFPT permittivity and Born charges with their ground state (12 atoms, 54 k-points, further k-points of its own for the field's response): 36 s on 16 vCPUs (AMD EPYC).", "r²SCAN+rVV10 single point with band energies (12 atoms, 36 k-points, bands at 56 k-points): 13 s on 16 vCPUs (AMD EPYC).", "Together these used 29 vCPU-minutes."]}}